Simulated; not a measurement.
{"formula": "BaMg3(CO3)4", "space_group": "R32", "property": "point defect", "of": {"defect": "Li on Mg's site"}, "method": {"name": "HSE06 supercell at one k-point, with the atoms held where r²SCAN left them after a search in PBEsol, and corrected for its size", "program": "VASP 6.6.1, with our DFT code for the band gap and the permittivities, and pydefect 0.10.1 for the correction", "known_error": "Only two deep acceptors' levels were checked, which were 0.06 and 0.13 eV deeper than measured; it binds localised holes less deeply than our study in r²SCAN, by up to 2 eV in the widest gaps."}, "notes": ["Charges from +1 to −1 were calculated, in a supercell of 80 atoms whose images lie 9.6 Å apart. There, at one mean-value k-point, away from Γ, VASP relaxed eight defect structures with PBEsol, and then, with r²SCAN, the best at each charge that the defect held. A relaxation stops, often at its first step in the second functional, once it is predicted to gain under 4 meV more in the first or 8 meV in the second, and that gain is counted. One that runs out of steps may have up to 50 meV left. The size correction (after Kumagai and Oba) uses a static permittivity of 8 to 20 by axis.", "Only the nearest neighbours are listed, so longer bonds may be left out.", "The remaining notes are on the crystal's structure and ground state.", "The gap in r²SCAN is typically 20 to 30% too narrow, by our tests."], "caution": "Some of these results are doubtful; see the notes after them.", "structure": {"cell": {"a": 9.638, "c": 8.128}, "sites": [["Ba", "3a", 0, 0, 0], ["Mg", "9d", 0.5488, 0, 0], ["C", "3b", 0, 0, 0.5], ["C", "9e", 0.4496, 0, 0.5], ["O", "9e", 0.5854, 0, 0.5], ["O", "9e", 0.8659, 0, 0.5], ["O", "18f", 0.0121, 0.2164, 0.2007]], "relaxed_in": "r²SCAN", "starting_structure": "a calculated one from the Alexandria database"}, "values": {"host_band_gap_eV": 6.81, "stable_charges": [0, -1], "further_charges_may_be_stable": true, "transition_levels": [{"charges": "0/-1", "above_valence_band_eV": 0.84, "below_conduction_band_eV": 5.97}]}, "ground_state": {"method": "r²SCAN", "program": "our DFT code", "energy_above_hull_meV_per_atom": 36, "magnetic_order": "none"}, "notes_on_the_results": {"notes": ["VASP then ran HSE06 on two of the defect's structures and on the perfect cell, with the atoms held. Those are the states that were stable in r²SCAN or might become so, and the hybrid hasn't tested any other charge. The valence-band top is the perfect cell's highest level, moved by r²SCAN's step from its k-point to the true top, and the gap of 6.8 eV is HSE06's by our DFT code.", "As the Fermi level rises through the gap, the defect's charge goes from 0 to −1. (0/−1) lies 0.84 eV above the valence-band top and 5.97 eV below the conduction-band bottom. No positive state was found to be stable in the gap (but no starting structure put a second hole into the first one's distortion).", "Counting from the valence-band top, the study from r²SCAN's energies, in the same gap, has (0/−1) at 1.97 eV. That study's energy at a charge of 0 isn't plain r²SCAN's, whose self-interaction tends to spread a carrier. The trapped hole's energy is taken from its orbital, as calculated in the same structure without that carrier.", "At a charge of −1, it has 6 O at 1.95 to 2.33 Å, where Mg had 6 O at 2.02 to 2.15 Å. At a charge of 0, with one unpaired electron and 83% of the atoms' spin on two O, it has 4 O at 1.91 to 2.24 Å, where Mg had 6 O at 2.02 to 2.15 Å (of which 2 O are now 2.59 to 2.73 Å away), and lies 0.4 Å off the site.", "With self-interaction taken out, the study in r²SCAN traps a hole 1.97 eV from the valence-band top, at a charge of 0. Methods can differ by half an eV or more on such a carrier, even on one structure.", "HSE06 often makes so wide a gap too narrow, by a few tenths of an eV or, in the widest, by over 2 eV, so levels may lie further from one edge or both than is given, and one just inside the true gap may be missed."]}, "run_times": {"this_property": ["Our DFT code, r²SCAN single point (20 atoms, 54 k-points): 11 s on 4 vCPUs (AMD EPYC).", "Our DFT code, HSE06 single point with band energies (20 atoms, 3×3×3 k-mesh, bands at 4 k-points): 45 s on 16 vCPUs (AMD EPYC).", "Our DFT code, r²SCAN single point with band energies (20 atoms, 100 k-points, bands at 4 k-points): 13 s on 4 vCPUs (AMD EPYC).", "Our DFT code, r²SCAN DFPT Γ-point phonons, permittivity and Born charges with their ground state (20 atoms, 54 k-points, further k-points of its own for the field's response): 33 s on 16 vCPUs (AMD EPYC).", "pydefect, finite-size charge corrections, 16 runs: 2 to 3 s each on 4 vCPUs, summing to 40 s.", "Its runs, timed or not, include those on the perfect crystal, and the semilocal search for the defect's structures."]}}